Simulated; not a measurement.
{"formula": "Sn6Se5S", "space_group": "C2/m", "property": "relaxed structure and formation energy", "method": {"name": "r²SCAN+rVV10", "program": "dft", "known_error": "On compounds with a large volume per atom in our tests, it missed measured formation enthalpies by 0.06 eV per atom and volumes by 1.7% on average. Its competing phases and elements may have used any of our builds. Put on one zero, their energies agreed within 0.13 meV per atom in nine of ten, but about one magnetic run in fifty ended in another state."}, "notes": ["A learned potential took the relaxation's first steps, and DFT finished it. No distortion of lower symmetry was looked for, except any that an order of spins or orbitals brings, so the crystal may be unstable against one.", "The values with spin–orbit coupling rest on a further run, with no atom moved. All the others leave it out.", "The hull is built from a list of measured and predicted phases of these elements, in the same method. Most of those were relaxed by a learned potential and then loosely by DFT, which in a few left the potential's cell as it was.", "A label such as Sn1 counts that element's sites, in the structure's order.", "The formation energy is relative to grey Sn, trigonal Se and orthorhombic S₈.", "Our list of phases has no other structure of this formula, so none was compared.", "Its two gaps alone don't show whether spin–orbit coupling has inverted the bands."], "caution": "Some of these results are doubtful; see the notes after them.", "structure": {"cell": {"a": 7.289, "b": 12.637, "c": 7.292, "beta": 109.5}, "sites": [["Sn", "4i", 0.2554, 0, 0.7449], ["Sn", "8j", 0.246, 0.3364, 0.7475], ["Se", "2a", 0, 0, 0], ["Se", "4g", 0, 0.33, 0], ["Se", "4h", 0, 0.1654, 0.5], ["S", "2d", 0, 0.5, 0.5]], "relaxed_in": "r²SCAN+rVV10", "before_relaxation": {"source": "a calculated one from the Alexandria database", "space_group": "C2/m", "cell": {"a": 7.364, "b": 12.774, "c": 7.378, "beta": 109.5}, "sites": [["Sn", "4i", 0.2557, 0, 0.7449], ["Sn", "8j", 0.2461, 0.3365, 0.7473], ["Se", "2a", 0, 0, 0], ["Se", "4g", 0, 0.3305, 0], ["Se", "4h", 0, 0.1657, 0.5], ["S", "2d", 0, 0.5, 0.5]]}}, "values": {"formation_energy_eV_per_atom": -0.432, "energy_above_hull_meV_per_atom": 54, "cohesive_energy_eV_per_atom": 3.55, "band_gap_eV": 0.0, "states_at_fermi_level_per_eV_per_atom": 0.002, "unenhanced_sommerfeld_coefficient_mJ_per_K2_per_mol_of_atoms": 0.005, "density_g_per_cm3": 5.98, "volume_Å3_per_atom": 26.38, "magnetic_order": "none", "formation_energy_with_spin_orbit_eV_per_atom": -0.422, "band_gap_with_spin_orbit_eV": 0.17, "dimensions_of_bonding": 3, "is_polar": false, "nearest_neighbours_Å": {"Sn–S": 2.91, "Sn–Se": 2.97}, "neighbours": {"Sn1": "1 S at 2.91 Å and 5 Se (2 at 2.97, 2 at 3.01 and 1 at 3.04 Å) [SnSSe₅ octahedron]", "Sn2": "1 S at 2.93 Å and 5 Se (2 at 2.97, 2 at 2.99 and 1 at 3.00 Å) [SnSSe₅ octahedron]", "Se1": "6 Sn (4 at 2.97 and 2 at 3.04 Å)", "Se2": "6 Sn (2 at 2.97, 2 at 2.99 and 2 at 3.01 Å)", "Se3": "6 Sn (2 at 2.97, 2 at 2.99 and 2 at 3.00 Å)", "S": "6 Sn (2 at 2.91 and 4 at 2.93 Å)"}, "lowest_mixture_of_other_formulas": [{"formula": "SnSe", "space_group": "Pnma", "share_of_atoms": 0.833, "formation_energy_eV_per_atom": -0.478, "structure_is_from": "the Materials Project"}, {"formula": "SnS", "space_group": "Pnma", "share_of_atoms": 0.167, "formation_energy_eV_per_atom": -0.522, "structure_is_from": "the Materials Project"}], "energy_above_that_mixture_meV_per_atom": 54}, "notes_on_the_results": {"notes": ["The states at the Fermi level are averaged over about 0.1 eV. The mesh of k-points doesn't resolve so few, so they and the Sommerfeld coefficient are only rough.", "Through its 5 Se and 1 S, each Sn shares edges with 12 Sn, and corners with 6 Sn (Sn–S/Se–Sn 177 to 180°).", "The relaxed crystal is itself among the listed phases, one from Alexandria.", "No moments survive from a start with parallel spins.", "Any gap is under 0.05 eV, as the valence and conduction bands touch or nearly do. They are at most 0.01 eV apart.", "Its bands, in r²SCAN+rVV10, touch or overlap only slightly, and that functional can close a real gap."]}, "run_times": {"relaxation_and_ground_state": ["The learned potential PET-MAD, first guess at the structure, which DFT may not use (12 atoms): 9 s on 4 vCPUs (Intel Xeon).", "r²SCAN+rVV10 single point (12 atoms, 3×3×3 k-mesh, spin-polarised): 15 s on 4 vCPUs (AMD EPYC).", "r²SCAN+rVV10 relaxation, 2 runs (12 atoms): 11 s (4×4×4 k-mesh, 6 steps) and 14 s (5×5×5 k-mesh, 4 steps) on 16 vCPUs (AMD EPYC).", "r²SCAN+rVV10 single point with band energies, 5 runs (12 atoms, 80 k-points): from 9 s (bands at 31 k-points) to 23 s (bands at 174 k-points) on 16 vCPUs (AMD EPYC), summing to 73 s.", "r²SCAN+rVV10 single point with density of states (12 atoms, 4×4×4 k-mesh, 8×8×8 k-mesh for the density of states): 15 s on 16 vCPUs (AMD EPYC).", "r²SCAN+rVV10+SOC single point with density of states (12 atoms, 4×4×4 k-mesh, 8×8×8 k-mesh for the density of states): 73 s on 16 vCPUs (AMD EPYC).", "r²SCAN+rVV10+SOC single point with band energies, 2 runs (12 atoms, 4×4×4 k-mesh): 19 s (bands at 12 k-points) and 31 s (with a search for the band edges over many further k-points) on 16 vCPUs (AMD EPYC).", "Together these used 65 vCPU-minutes."]}}